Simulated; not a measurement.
{"formula": "NiZnSb", "space_group": "F-43m", "property": "electron–phonon coupling and superconductivity", "method": {"name": "Harmonic phonons and their coupling to the electrons by linear response in PBEsol, with spin–orbit coupling, and then the isotropic Eliashberg equations, with an assumed μ* of 0.13, the conventional value (arXiv:cond-mat/9604124), which we take at the phonons' root mean square energy", "program": "dft", "known_error": "In our tests on 11 heavy superconductors it gave 0.4 to 3.4 times the measured transition temperatures, and typically 0.8 times."}, "notes": ["The mesh of phonons stands for a supercell 12 Å wide. The electrons' smearing of 0.4 eV, with which the phonons were calculated, can hide a weak charge-density wave. For the sums over the Fermi surface, the phonons and their coupling were interpolated onto a much denser mesh.", "A transition temperature of zero means that none was found down to 0.1 K.", "It's in PBEsol since we don't run r²SCAN's linear response with spin–orbit coupling."], "caution": "Some of these results are doubtful; see the notes after them.", "values": {"electron_phonon_coupling_lambda": 0.31, "lambda_by_the_element_that_moves": {"Ni": 0.08, "Zn": 0.11, "Sb": 0.11}, "three_lowest_branches_share_of_lambda_percent": 46, "most_strongly_coupled_share_of_the_zone_that_gives_half_of_lambda_percent": 35, "superconducting_temperature_K": 0.0, "superconducting_temperature_at_other_mu_star_K": {"0.10": 0, "0.16": 0}, "superconducting_temperature_anisotropic_K": 0.0, "sommerfeld_coefficient_with_phonon_enhancement_mJ_per_K2_per_mol_of_formula_units": 3.4, "states_of_both_spins_at_fermi_level_per_eV_per_atom": 0.37, "plasma_energy_eV": 6.6, "root_mean_square_fermi_speed_1e6_m_per_s": 0.86, "coupling_weighted_logarithmic_mean_phonon_energy_meV": 14, "coupling_weighted_root_mean_square_phonon_energy_meV": 17, "lambda_times_mean_square_phonon_energy_meV2": 89, "phonon_energy_below_which_half_of_lambda_lies_meV": 16, "highest_phonon_energy_meV": 28}, "structure": {"cell": {"a": 5.882}, "sites": [["Ni", "4a", 0, 0, 0], ["Zn", "4c", 0.25, 0.25, 0.25], ["Sb", "4d", 0.75, 0.75, 0.75]], "relaxed_in": "r²SCAN", "starting_structure": "a calculated one from the Materials Project"}, "ground_state": {"method": "r²SCAN", "program": "dft", "energy_above_hull_meV_per_atom": 0, "magnetic_order": "none"}, "notes_on_the_results": {"notes": ["The values aren't for the structure given, but for the one to which it relaxes again in PBEsol without spin–orbit coupling, where its volume is 1.4% smaller.", "With an eighth of the points on the mesh for the Fermi surface, λ comes out 4% lower. The full mesh's density of states is within 3% of the converged one. The phonons' own mesh wasn't refined. The phonons were calculated directly at none of the wavevectors that would double the primitive cell, so an instability there could be missed."]}, "run_times": {"this_property": ["PBEsol single point (3 atoms, 6×6×6 k-mesh): 3 s on 4 vCPUs (Intel Xeon 6975P-C).", "PBEsol relaxation, 2 runs (3 atoms): 3 s (9×9×9 k-mesh, 5 steps) and 7 s (16×16×16 k-mesh, 4 steps) on 4 vCPUs.", "PBEsol+SOC DFPT electron–phonon coupling with its ground state, Boltzmann resistivity and Eliashberg equations (3 atoms, 9×9×9 k-mesh, 3×3×3 q-mesh, 24×24×24 fine k- and q-mesh): 11 min on 60 vCPUs (Intel Xeon).", "Together these used 11 vCPU-hours."]}}